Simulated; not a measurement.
{"formula": "LaPdPtGa", "space_group": "P-6m2", "property": "relaxed structure and formation energy", "method": {"name": "r²SCAN", "program": "our DFT code", "known_error": "On alloys and other crystals with few anions or none in our tests, it missed measured formation enthalpies by 0.05 eV per atom and volumes by 1.5% on average. Its competing phases and elements may have used any of our builds. Put on one zero, their energies agreed within 0.13 meV per atom in nine of ten, but about one magnetic run in fifty ended in another state."}, "notes": ["A learned potential took the relaxation's first steps, and DFT finished it. No distortion of lower symmetry was looked for, except any that an order of spins or orbitals brings, so the crystal may be unstable against one.", "The values with spin–orbit coupling rest on a further run, with no atom moved. All the others leave it out. In our tests on six compounds, our DFT code and VASP differed by 0.01 eV per atom on average in the coupling's effect on the formation energy.", "The hull is built from a list of measured and predicted phases of these elements, in the same method. Most of those were relaxed by a learned potential and then loosely by DFT, which in a few left the potential's cell as it was.", "In our tests the cohesive energies of 22 transition metals missed by 0.4 eV per atom on average, and a compound carries its elements' errors in proportion.", "The states at the Fermi level are averaged over about 0.1 eV.", "A label such as La1 counts that element's sites, in the structure's order.", "The formation energy is relative to double hcp La, fcc Pd (ferromagnetic in r²SCAN, unlike the real metal; the moments lower that metal by about 10 meV per Pd atom), fcc Pt and α-Ga.", "Our list of phases has no other structure of this formula, so none was compared."], "values": {"formation_energy_eV_per_atom": -0.992, "energy_above_hull_meV_per_atom": 37, "cohesive_energy_eV_per_atom": 5.13, "band_gap_eV": 0.0, "states_at_fermi_level_per_eV_per_atom": 0.45, "unenhanced_sommerfeld_coefficient_mJ_per_K2_per_mol_of_atoms": 1.05, "density_g_per_cm3": 10.26, "volume_Å3_per_atom": 20.64, "magnetic_order": "none", "formation_energy_with_spin_orbit_eV_per_atom": -0.975, "band_gap_with_spin_orbit_eV": 0.0, "states_at_fermi_level_with_spin_orbit_per_eV_per_atom": 0.47, "dimensions_of_bonding": 3, "is_polar": false, "nearest_neighbours_Å": {"Pt–Ga": 2.6, "Pd–Ga": 2.67, "La–Pt": 3.04}, "neighbours": {"La1": "6 Pt at 3.16 Å, 2 Pd at 3.18 Å and 6 Ga at 3.50 Å", "La2": "2 Pt at 3.04 Å, 6 Pd at 3.07 Å and 6 Ga at 3.57 Å", "Pd": "3 Ga at 2.67 Å, 3 Pt at 2.87 Å, 4 La (3 at 3.07 and 1 at 3.18 Å) and 1 Pd at 3.43 Å", "Pt": "3 Ga at 2.60 Å, 3 Pd at 2.87 Å and 4 La (1 at 3.04 and 3 at 3.16 Å)", "Ga": "3 Pt at 2.60 Å, 3 Pd at 2.67 Å and 6 La (3 at 3.50 and 3 at 3.57 Å) [distorted icosahedron]"}, "shortest_distances_of_other_pairs_Å": {"Pt–Pt": 3.73}, "lowest_mixture_of_other_formulas": [{"formula": "La2PdPt3Ga4", "space_group": "P-4m2", "share_of_atoms": 0.5, "formation_energy_eV_per_atom": -1.047, "structure_is_from": "Alexandria"}, {"formula": "La4Pd12Ga", "space_group": "Im-3m", "share_of_atoms": 0.283, "formation_energy_eV_per_atom": -0.866, "structure_is_by_analogy": true}, {"formula": "La2Pt3Ga2", "space_group": "Cmcm", "share_of_atoms": 0.117, "formation_energy_eV_per_atom": -1.138, "structure_is_from": "Alexandria"}, {"formula": "LaPt", "space_group": "Cmcm", "share_of_atoms": 0.1, "formation_energy_eV_per_atom": -1.273, "structure_is_from": "the Materials Project"}], "energy_above_that_mixture_meV_per_atom": 37}, "structure": {"cell": {"a": 4.411, "c": 9.797}, "sites": [["La", "1a", 0, 0, 0], ["La", "1d", "1/3", "2/3", 0.5], ["Pd", "2g", 0, 0, 0.3247], ["Pt", "2h", "1/3", "2/3", 0.1902], ["Ga", "2i", "2/3", "1/3", 0.2446]], "relaxed_in": "r²SCAN", "before_relaxation": {"source": "a calculated one from the Open Quantum Materials Database", "space_group": "P-6m2", "cell": {"a": 4.461, "c": 9.659}, "sites": [["La", "1a", 0, 0, 0], ["La", "1d", "1/3", "2/3", 0.5], ["Pd", "2g", 0, 0, 0.3284], ["Pt", "2h", "1/3", "2/3", 0.1848], ["Ga", "2i", "2/3", "1/3", 0.2456]]}}, "notes_on_the_results": {"notes": ["No lower state came from starting with parallel or opposed spins."]}, "run_times": {"relaxation_and_ground_state": ["The learned potential PET-MAD, first guess at the structure, which DFT may not use (8 atoms): 11 s on 4 vCPUs (AMD EPYC).", "Our DFT code, r²SCAN single point, 7 runs (8 atoms): from 13 s (81 k-points, spin-polarised) to 19 s (256 k-points, spin-polarised, light settings) on 4 vCPUs (AMD EPYC), summing to 1.9 min.", "Our DFT code, r²SCAN single point, 3 runs (16 atoms, 128 k-points, spin-polarised, light settings): 14 to 24 s each on 16 vCPUs (AMD EPYC), summing to 62 s.", "Our DFT code, r²SCAN relaxation (8 atoms, 324 k-points, 5 steps): 29 s on 4 vCPUs (AMD EPYC).", "Our DFT code, r²SCAN single point with band energies (8 atoms, 324 k-points, bands at 128 k-points): 26 s on 4 vCPUs (AMD EPYC).", "Our DFT code, r²SCAN single point with density of states (8 atoms, 147 k-points, 1,176-point k-mesh for the density of states): 19 s on 4 vCPUs (AMD EPYC).", "Our DFT code, r²SCAN+SOC single point with density of states (8 atoms, 147 k-points, 1,176-point k-mesh for the density of states): 20 s on 16 vCPUs (AMD EPYC).", "Together these used 35 vCPU-minutes."]}}